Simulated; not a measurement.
{"formula": "Na5Hf2F13", "space_group": "C2/m", "property": "orbital make-up of the electronic states", "method": {"name": "r²SCAN, with Löwdin's projections of the states", "program": "our DFT code", "known_error": "In our tests on 61 crystals, our DFT code and VASP agreed within 0.05 eV on a centre and 1 point on a share nine times in ten, but another choice of orbitals often changes a share by 10 to 60% of itself, and typically moves a centre by 0.1 eV, or by 0.3 for an early metal's d and 0.7 for a metal's p."}, "notes": ["Our DFT code projects the states on free atoms' orbitals, made orthogonal by Löwdin's method, and our own script averages over energy, so counts and shares are approximate.", "A shell's centre is the mean energy of the middle 80% of its filled states, over all its element's atoms, and its marks are the means around their 10% and 90% points. Its count includes its share of the bonds, so a formally empty shell has one too.", "What a shell has below the lowest energy that is counted, as in the 2s bands of N, O and F, is left out, so its count can be short.", "Energies are from the valence-band top, and states are counted down to −12 eV. A shell may have gaps between its marks, so its centre is a mean and needn't be a level. Weight in a distant band can pull a mark far out, and the centre too.", "The shares of the highest filled and the lowest empty state are means over any states that are degenerate with them. Those within 0.3 eV can differ, since a flatter band nearby can outweigh that state.", "The rest of the states lies in shells that aren't named, such as most elements' outer s, or in no orbital, as between the atoms. At the lowest empty state it is so large that the named shells are a poor description. Most metals' empty p shells aren't projected on, so their neighbours' counts and shares take in part of that weight.", "These states are calculated without spin–orbit coupling, which would split Hf 5d.", "The remaining notes are on the crystal's structure and ground state.", "The gap of a halide in r²SCAN is typically 25 to 35% too narrow, by our tests."], "values": {"filled_shells": {"Hf 5d": {"electrons_per_atom": 1.4, "centre_eV": -2.64, "lower_mark_eV": -3.2, "upper_mark_eV": -1.9}, "F 2p": {"electrons_per_atom": 5.6, "centre_eV": -1.44, "lower_mark_eV": -2.8, "upper_mark_eV": -0.3}}, "shares_within_0.3_eV_of_the_valence_band_top_percent": {"F 2p": 100}, "shares_within_0.3_eV_of_the_conduction_band_bottom_percent": {"Hf 5d": 71, "F 2p": 12, "the rest": 17}, "shares_of_the_highest_filled_state_percent": {"F 2p": 100}, "shares_of_the_lowest_empty_state_percent": {"Hf 5d": 5, "F 2p": 1, "the rest": 94}}, "structure": {"cell": {"a": 11.526, "b": 5.476, "c": 8.376, "beta": 97.25}, "sites": [["Na", "2a", 0, 0, 0], ["Na", "4i", 0.164, 0, 0.4278], ["Na", "4i", 0.2777, 0, 0.8456], ["Hf", "4i", 0.4268, 0, 0.2558], ["F", "2d", 0, 0.5, 0.5], ["F", "8j", 0.0619, 0.2618, 0.2498], ["F", "8j", 0.1337, 0.2741, 0.9303], ["F", "8j", 0.1814, 0.2624, 0.6429]], "relaxed_in": "r²SCAN", "starting_structure": "a measured one from the Crystallography Open Database"}, "ground_state": {"method": "r²SCAN", "program": "our DFT code", "energy_above_hull_meV_per_atom": 0, "magnetic_order": "none"}, "run_times": {"this_property": ["Our DFT code, r²SCAN single point with density of states (20 atoms, 75 k-points, 847-point k-mesh for the density of states): 38 s on 16 vCPUs (AMD EPYC)."]}}